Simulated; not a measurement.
{"formula": "BaAgAsS3", "space_group": "C2/m", "property": "orbital make-up of the electronic states", "method": {"name": "r²SCAN+rVV10, with Löwdin's projections of the states", "program": "our DFT code", "known_error": "In our tests on 61 crystals, our DFT code and VASP agreed within 0.05 eV on a centre and 1 point on a share nine times in ten, but another choice of orbitals often changes a share by 10 to 60% of itself, and typically moves a centre by 0.1 eV, or by 0.3 for an early metal's d and 0.7 for a metal's p."}, "notes": ["Our DFT code projects the states on free atoms' orbitals, made orthogonal by Löwdin's method, and our own script averages over energy, so counts and shares are approximate.", "A shell's centre is the mean energy of the middle 80% of its filled states, over all its element's atoms, and its marks are the means around their 10% and 90% points. Its count includes its share of the bonds, so a formally empty shell has one too.", "Energies are from the valence-band top, and states are counted down to −12 eV, or −17 for Ba 5p, As 4s, As 4p and S 3p. A shell may have gaps between its marks, so its centre is a mean and needn't be a level. Weight in a distant band can pull a mark far out, and the centre too.", "The shares of the highest filled and the lowest empty state are means over any states that are degenerate with them. Those within 0.3 eV can differ, since a flatter band nearby can outweigh that state.", "The rest of the states lies in shells that aren't named, such as most elements' outer s, or in no orbital, as between the atoms. Most metals' empty p shells aren't projected on, so their neighbours' counts and shares take in part of that weight.", "The empty d shell of Ba is projected on for the shares, and not for the counts.", "The d shell of Ba is wide enough to take in part of the neighbours' states, so its weight in the filled states can be too high.", "These states are calculated without spin–orbit coupling, which would split Ba 5p.", "The remaining notes are on the crystal's structure and ground state.", "r²SCAN+rVV10 puts Cu's and Ag's filled d levels too high, so such a compound's gap is typically 0.6 to 1.1 eV too narrow, and can close."], "structure": {"cell": {"a": 10.312, "b": 7.366, "c": 8.525, "beta": 112.69}, "sites": [["Ag", "4g", 0, 0.1975, 0], ["Ba", "4i", 0.2067, 0, 0.6695], ["As", "4i", 0.404, 0, 0.3109], ["S", "4i", 0.242, 0, 0.0547], ["S", "8j", 0.0412, 0.2549, 0.303]], "relaxed_in": "r²SCAN+rVV10", "starting_structure": "a calculated one from the Alexandria database"}, "values": {"filled_shells": {"Ag 4d": {"electrons_per_atom": 9.8, "centre_eV": -3.24, "lower_mark_eV": -4.4, "upper_mark_eV": -1.5}, "Ba 5p": {"electrons_per_atom": 6.0, "centre_eV": -12.84, "lower_mark_eV": -13.5, "upper_mark_eV": -12.0}, "As 4s": {"electrons_per_atom": 1.7, "centre_eV": -10.88, "lower_mark_eV": -15.0, "upper_mark_eV": -3.0}, "As 4p": {"electrons_per_atom": 2.9, "centre_eV": null, "lower_mark_eV": null, "upper_mark_eV": -1.4}, "S 3p": {"electrons_per_atom": 4.9, "centre_eV": -2.67, "lower_mark_eV": -5.6, "upper_mark_eV": -0.7}}, "shares_within_0.3_eV_of_the_valence_band_top_percent": {"S 3p": 67, "Ag 4d": 20, "As 4p": 4, "Ba 5d": 2, "As 4s": 1, "the rest": 5}, "shares_within_0.3_eV_of_the_conduction_band_bottom_percent": {"Ba 5d": 27, "As 4p": 26, "S 3p": 25, "As 4s": 10, "Ag 4d": 2, "the rest": 11}, "shares_of_the_highest_filled_state_percent": {"S 3p": 71, "Ag 4d": 15, "As 4p": 4, "As 4s": 3, "Ba 5d": 1, "the rest": 6}, "shares_of_the_lowest_empty_state_percent": {"Ba 5d": 28, "S 3p": 27, "As 4p": 21, "As 4s": 12, "Ag 4d": 3, "the rest": 9}}, "ground_state": {"method": "r²SCAN+rVV10", "program": "our DFT code", "energy_above_hull_meV_per_atom": 61, "magnetic_order": "none"}, "notes_on_the_results": {"notes": ["Part of As 4p lies far down, among the s bands, which pull its lower mark down to −12.7 eV, and can pull its centre too, which comes out at −4.88 eV, so neither is given as a value.", "The highest energy at which Ba 5p holds most of the states is −12.74 eV, with no empty range between that and the next filled states."]}, "run_times": {"this_property": ["Our DFT code, r²SCAN+rVV10 single point with density of states, 2 runs (12 atoms, 100 k-points, 700-point k-mesh for the density of states): 30 to 37 s each on 16 vCPUs (AMD EPYC).", "Of these, the runs added for the analysis of the shells (methods run: r²SCAN+rVV10) used 8.0 vCPU-minutes.", "Of these, the runs added for the analysis of the band edges (methods run: r²SCAN+rVV10) used 9.9 vCPU-minutes.", "A calculation may also rest on runs that weren't added for it."]}}